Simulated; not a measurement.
{"formula": "Na2PdF5", "space_group": "C2/m", "property": "band gap", "method": {"name": "HSE06, without phonons or spin–orbit coupling", "program": "dft", "known_error": "In our one test on a magnet of a 4d or 5d metal HSE06's gap was about 2 eV wider than the measured one, and in 44 magnetic insulators of 3d metals it missed by 0.7 eV on average."}, "notes": ["Whether the gap is direct is judged in the zone of the magnetic cell, which is twice as large as the crystal's primitive cell and folds its bands.", "Excitations within a partly filled d shell can absorb light far below this gap.", "The remaining notes are on the crystal's structure and ground state.", "r²SCAN can choose the wrong magnetic order, or give one to a crystal that really has none."], "values": {"band_gap_eV": 2.97, "gap_type": "indirect", "least_direct_gap_eV": 3.02, "sizes_of_the_largest_moments_within_atomic_spheres_μB": {"Pd": 0.56}}, "structure": {"cell": {"a": 10.197, "b": 4.356, "c": 6.585, "beta": 126.15}, "sites": [["Na", "4i", 0.204, 0, 0.751], ["Pd", "2a", 0, 0, 0], ["F", "2b", 0, 0.5, 0], ["F", "4i", 0.0497, 0, 0.334], ["F", "4i", 0.2312, 0, 0.1383]], "relaxed_in": "r²SCAN", "starting_structure": "a calculated one from the Alexandria database"}, "ground_state": {"method": "r²SCAN", "program": "dft", "energy_above_hull_meV_per_atom": 10, "band_gap_eV": 1.2, "magnetic_order": "antiferromagnetic"}, "run_times": {"this_property": ["HSE06 single point with band energies (16 atoms, 40 k-points, bands at 6 k-points, spin-polarised): 2.1 min on 16 vCPUs (Intel Xeon)."]}}